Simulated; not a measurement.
{"series": "Ions by the loss of F from SiHFBrₙ, in the gas", "what_changes": "the number of Br ligands, n", "about": "These values are gathered from the members' own records, and the series may have further members that aren't given here. A pair of members is compared in the methods that have both. The methods disagree on it if two put it in opposite orders, each by more than any stated margin, and it's otherwise too close to tell if one is within that margin. Signs are counted likewise. A percentage is null where the mean size is within the margin. Agreement between methods doesn't show that they're right.", "quantities": [{"quantity": "the threshold at 0 K of dissociative attachment, with the electron on what is lost, in eV", "methods_and_checks": ["A threshold is the least energy that an electron has to bring for the parts at rest, with no barrier or resonance calculated, and a negative one means that the step gives out energy. Single points in PySCF, in a triple-zeta basis with diffuse functions (quadruple zeta for CCSD(T)), on ωB97X-D3(BJ) structures, with a shared spin–orbit shift and, unless the value is vertical, zero-point energy. A member may never have been made. Each ion has the lowest form that any start reached. Other isomers weren't searched for, and may lie lower. Thresholds of attachment aren't checked against measurements."], "members": [{"member": "e⁻ + SiHF → SiH + F⁻", "ωB97M-V": 2.88, "PBE0-D3(BJ)": 2.73, "r²SCAN-D4": 2.76, "B2GP-PLYP-D3(BJ)": 2.75, "CCSD(T)": 2.82}, {"member": "e⁻ + SiHFBr → SiHBr + F⁻", "ωB97M-V": 1.61, "PBE0-D3(BJ)": 1.88, "r²SCAN-D4": 2.06, "B2GP-PLYP-D3(BJ)": 1.76, "CCSD(T)": 1.71}, {"member": "e⁻ + SiHFBr2 → SiHBr2 + F⁻", "ωB97M-V": 3.19, "PBE0-D3(BJ)": 3.01, "r²SCAN-D4": 3.04, "B2GP-PLYP-D3(BJ)": 3.08, "CCSD(T)": 3.2}], "agreement": {"margin": 0.05, "all methods": {"on_each_member's_sign": {"agree": 3, "disagree": 0}, "on_each_pair's_order": {"agree": 3, "disagree": 0}}, "PBE0-D3(BJ) against ωB97M-V": {"on_each_member's_sign": {"agree": 3, "disagree": 0}, "on_each_pair's_order": {"agree": 3, "disagree": 0}, "mean_difference": -0.02, "mean_absolute_difference_as_percent_of_the_mean_size": 7.8, "mean_absolute_difference_in_changes_between_members_as_percent_of_their_mean_size": 28.5}, "r²SCAN-D4 against ωB97M-V": {"on_each_member's_sign": {"agree": 3, "disagree": 0}, "on_each_pair's_order": {"agree": 3, "disagree": 0}, "mean_difference": 0.06, "mean_absolute_difference_as_percent_of_the_mean_size": 9.4, "mean_absolute_difference_in_changes_between_members_as_percent_of_their_mean_size": 38.0}, "B2GP-PLYP-D3(BJ) against ωB97M-V": {"on_each_member's_sign": {"agree": 3, "disagree": 0}, "on_each_pair's_order": {"agree": 3, "disagree": 0}, "mean_difference": -0.03, "mean_absolute_difference_as_percent_of_the_mean_size": 5.1, "mean_absolute_difference_in_changes_between_members_as_percent_of_their_mean_size": 17.7}, "CCSD(T) against ωB97M-V": {"on_each_member's_sign": {"agree": 3, "disagree": 0}, "on_each_pair's_order": {"agree": 3, "disagree": 0}, "mean_difference": 0.0167, "mean_absolute_difference_as_percent_of_the_mean_size": 2.2, "mean_absolute_difference_in_changes_between_members_as_percent_of_their_mean_size": 10.1}}}, {"quantity": "the threshold at 0 K of dissociative ionisation, in eV", "methods_and_checks": ["A threshold is the least energy that an electron has to bring for the parts at rest, with no barrier or resonance calculated, and a negative one means that the step gives out energy. Single points in PySCF, in a triple-zeta basis with diffuse functions (quadruple zeta for CCSD(T)), on ωB97X-D3(BJ) structures, with a shared spin–orbit shift and, unless the value is vertical, zero-point energy. A member may never have been made. Each ion has the lowest form that any start reached. Other isomers weren't searched for, and may lie lower. The check that follows covers only the members that are marked as within it. On 16 measured thresholds of dissociative ionisation (of halomethanes, three hydrides and three carbonyls), ωB97M-V is off by a mean of 0.25 eV (2.1%), which passes the limit of 3% that was set beforehand, as do its trends."], "members": [{"member": "e⁻ + SiHF → SiH⁺ + F + 2 e⁻", "ωB97M-V": 13.95, "PBE0-D3(BJ)": 14.03, "r²SCAN-D4": 14.26, "B2GP-PLYP-D3(BJ)": 13.97, "CCSD(T)": 14.08}, {"member": "e⁻ + SiHFBr → SiHBr⁺ + F + 2 e⁻", "ωB97M-V": 13.96, "PBE0-D3(BJ)": 13.96, "r²SCAN-D4": 14.11, "B2GP-PLYP-D3(BJ)": 13.99, "CCSD(T)": 14.09}, {"member": "e⁻ + SiHFBr2 → SiHBr2⁺ + F + 2 e⁻", "ωB97M-V": 14.07, "PBE0-D3(BJ)": 13.94, "r²SCAN-D4": 14.08, "B2GP-PLYP-D3(BJ)": 14.02, "CCSD(T)": 14.16}], "agreement": {"margin": 0.05, "all methods": {"on_each_member's_sign": {"agree": 3, "disagree": 0}, "on_each_pair's_order": {"agree": 0, "disagree": 1, "too_close_to_tell": 2}}, "PBE0-D3(BJ) against ωB97M-V": {"on_each_member's_sign": {"agree": 3, "disagree": 0}, "on_each_pair's_order": {"agree": 0, "disagree": 1, "too_close_to_tell": 2}, "mean_difference": -0.0167, "mean_absolute_difference_as_percent_of_the_mean_size": 0.5, "mean_absolute_difference_in_changes_between_members_as_percent_of_their_mean_size": 175.0}, "r²SCAN-D4 against ωB97M-V": {"on_each_member's_sign": {"agree": 3, "disagree": 0}, "on_each_pair's_order": {"agree": 0, "disagree": 1, "too_close_to_tell": 2}, "mean_difference": 0.157, "mean_absolute_difference_as_percent_of_the_mean_size": 1.1, "mean_absolute_difference_in_changes_between_members_as_percent_of_their_mean_size": 250.0}, "B2GP-PLYP-D3(BJ) against ωB97M-V": {"on_each_member's_sign": {"agree": 3, "disagree": 0}, "on_each_pair's_order": {"agree": 0, "disagree": 0, "too_close_to_tell": 3}, "mean_difference": 0.0, "mean_absolute_difference_as_percent_of_the_mean_size": 0.2, "mean_absolute_difference_in_changes_between_members_as_percent_of_their_mean_size": 66.7}, "CCSD(T) against ωB97M-V": {"on_each_member's_sign": {"agree": 3, "disagree": 0}, "on_each_pair's_order": {"agree": 2, "disagree": 0, "too_close_to_tell": 1}, "mean_difference": 0.117, "mean_absolute_difference_as_percent_of_the_mean_size": 0.8, "mean_absolute_difference_in_changes_between_members_as_percent_of_their_mean_size": 33.3}}}, {"quantity": "the threshold at 0 K of dissociative attachment, with the electron on what remains, in eV", "methods_and_checks": ["A threshold is the least energy that an electron has to bring for the parts at rest, with no barrier or resonance calculated, and a negative one means that the step gives out energy. Single points in PySCF, in a triple-zeta basis with diffuse functions (quadruple zeta for CCSD(T)), on ωB97X-D3(BJ) structures, with a shared spin–orbit shift and, unless the value is vertical, zero-point energy. A member may never have been made. Each ion has the lowest form that any start reached. Other isomers weren't searched for, and may lie lower. Thresholds of attachment aren't checked against measurements."], "members": [{"member": "e⁻ + SiHF → SiH⁻ + F", "ωB97M-V": 5.09, "PBE0-D3(BJ)": 4.61, "r²SCAN-D4": 4.59, "B2GP-PLYP-D3(BJ)": 4.96, "CCSD(T)": 4.91}, {"member": "e⁻ + SiHFBr → SiHBr⁻ + F", "ωB97M-V": 3.75, "PBE0-D3(BJ)": 3.68, "r²SCAN-D4": 3.85, "B2GP-PLYP-D3(BJ)": 3.85, "CCSD(T)": 3.77}, {"member": "e⁻ + SiHFBr2 → SiHBr2⁻ + F", "ωB97M-V": 3.88, "PBE0-D3(BJ)": 3.79, "r²SCAN-D4": 3.98, "B2GP-PLYP-D3(BJ)": 3.96, "CCSD(T)": 3.97}], "agreement": {"margin": 0.05, "all methods": {"on_each_member's_sign": {"agree": 3, "disagree": 0}, "on_each_pair's_order": {"agree": 3, "disagree": 0}}, "PBE0-D3(BJ) against ωB97M-V": {"on_each_member's_sign": {"agree": 3, "disagree": 0}, "on_each_pair's_order": {"agree": 3, "disagree": 0}, "mean_difference": -0.213, "mean_absolute_difference_as_percent_of_the_mean_size": 5.0, "mean_absolute_difference_in_changes_between_members_as_percent_of_their_mean_size": 30.6}, "r²SCAN-D4 against ωB97M-V": {"on_each_member's_sign": {"agree": 3, "disagree": 0}, "on_each_pair's_order": {"agree": 3, "disagree": 0}, "mean_difference": -0.1, "mean_absolute_difference_as_percent_of_the_mean_size": 5.5, "mean_absolute_difference_in_changes_between_members_as_percent_of_their_mean_size": 44.8}, "B2GP-PLYP-D3(BJ) against ωB97M-V": {"on_each_member's_sign": {"agree": 3, "disagree": 0}, "on_each_pair's_order": {"agree": 3, "disagree": 0}, "mean_difference": 0.0167, "mean_absolute_difference_as_percent_of_the_mean_size": 2.4, "mean_absolute_difference_in_changes_between_members_as_percent_of_their_mean_size": 17.2}, "CCSD(T) against ωB97M-V": {"on_each_member's_sign": {"agree": 3, "disagree": 0}, "on_each_pair's_order": {"agree": 3, "disagree": 0}, "mean_difference": -0.0233, "mean_absolute_difference_as_percent_of_the_mean_size": 2.3, "mean_absolute_difference_in_changes_between_members_as_percent_of_their_mean_size": 20.1}}}]}